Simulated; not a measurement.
{"formula": "CaMgRh4", "space_group": "F-43m", "property": "orbital make-up of the electronic states", "method": {"name": "r²SCAN, with Löwdin's projections of the states", "program": "our DFT code", "known_error": "In our tests on 61 crystals, our DFT code and VASP agreed within 0.05 eV on a centre and 1 point on a share nine times in ten, but another choice of orbitals often changes a share by 10 to 60% of itself, and typically moves a centre by 0.1 eV, or by 0.3 for an early metal's d and 0.7 for a metal's p."}, "notes": ["Our DFT code projects the states on free atoms' orbitals, made orthogonal by Löwdin's method, and our own script averages over energy, so counts and shares are approximate.", "A shell's centre is the mean energy of the middle 80% of its filled states, over all its element's atoms, and its marks are the means around their 10% and 90% points. Its count includes its share of the bonds, so a formally empty shell has one too.", "Energies are from the Fermi level, and states are counted down to −12 eV. A shell may have gaps between its marks, so its centre is a mean and needn't be a level. Weight in a distant band can pull a mark far out, and the centre too.", "Densities of states are of both spins, and are converged to about 5%, except beside narrow peaks and in dips. Those at the Fermi level are averaged over about 0.1 eV, so beside a steep edge they take in its tail.", "The rest of the states lies in shells that aren't named, such as most elements' outer s, or in no orbital, as between the atoms. Most metals' empty p shells aren't projected on, so their neighbours' counts and shares take in part of that weight.", "The empty d shell of Ca is projected on for the shares, and not for the counts.", "The d shell of Ca is wide enough to take in part of the neighbours' states, so its weight at the Fermi level can be too high."], "values": {"filled_shells": {"Rh 4d": {"electrons_per_atom": 8.4, "centre_eV": -2.33, "lower_mark_eV": -4.3, "upper_mark_eV": -0.4}}, "states_at_the_fermi_level_per_eV_per_atom": 1.04, "mean_states_per_eV_per_atom_in_ranges_from_the_fermi_level": {"−1.5 to 0 eV": 1.41, "−0.3 to 0 eV": 1.08, "0 to 0.3 eV": 0.67, "0 to 1.5 eV": 0.57}, "shares_at_the_fermi_level_percent": {"Rh 4d": 91, "Ca 3d": 2, "the rest": 7}, "states_at_the_fermi_level_per_eV_per_atom_of_its_element": {"Ca 3d": 0.12, "Rh 4d": 1.42}}, "structure": {"cell": {"a": 7.375}, "sites": [["Ca", "4a", 0, 0, 0], ["Mg", "4c", 0.25, 0.25, 0.25], ["Rh", "16e", 0.6247, 0.6247, 0.6247]], "relaxed_in": "r²SCAN", "starting_structure": "a calculated one from the Alexandria database"}, "ground_state": {"method": "r²SCAN", "program": "our DFT code", "energy_above_hull_meV_per_atom": 52, "magnetic_order": "none"}, "notes_on_the_results": {"notes": ["Within 1.5 eV of the Fermi level the density of states, per eV and atom and averaged over about 0.1 eV, is highest (2.38) at −0.50 eV. It stays above half of that from −1.38 to −0.33 eV. Within 1.5 eV of the Fermi level it is lowest (0.37) at the upper end of that range."]}, "run_times": {"this_property": ["Our DFT code, r²SCAN single point with density of states, 2 runs (6 atoms, 8×8×8 k-mesh, 16×16×16 k-mesh for the density of states): 30 to 37 s each on 4 vCPUs.", "Of these, the runs added for the analysis of the shells (methods run: r²SCAN) used 2.5 vCPU-minutes.", "Of these, the runs added for the analysis of the Fermi level (methods run: r²SCAN) used 2.0 vCPU-minutes.", "A calculation may also rest on runs that weren't added for it."]}}